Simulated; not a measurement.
{"formula": "FeNpBr6", "space_group": "P-31m", "property": "Bader charges", "method": {"name": "r²SCAN+U+rVV10 (U = 2.5 eV on Fe), with Bader's analysis of the density", "program": "our DFT code", "known_error": "In our tests on over 100 crystals, our DFT code's and VASP's mean charges of an element differed by 0.01 e in the median, and by about 0.3 e at most, in perchlorates, where our DFT code's match a calculation with all the electrons."}, "notes": ["A Bader charge is not an oxidation state: in a salt it's usually smaller, and in an alloy it also counts how the atoms share the space.", "Our own script averages the atoms' charges, and gives any maximum of the density on a bond between two like atoms of a non-metal or metalloid to those atoms.", "The values leave out spin–orbit coupling.", "The remaining notes are on the crystal's structure and ground state.", "A partly filled 5f shell has several states in r²SCAN, and a calculation can end in one that is up to 0.1 eV per atom above the lowest, with another gap and another ranking of the magnetic orders.", "The ground state's moments on neptunium are the spins alone, without the orbital moments that spin–orbit coupling brings. The real moments on neptunium, and their order, may be quite different, or they may vanish.", "r²SCAN puts the filled 5f levels of neptunium too high and the empty ones too low, so the real gap may be much wider than r²SCAN's, as it was by 1.5 to 2 eV in our tests of three dioxides.", "r²SCAN+U+rVV10 can choose the wrong magnetic order, or give one to a crystal that really has none."], "structure": {"cell": {"a": 6.672, "c": 6.571}, "sites": [["Fe", "1a", 0, 0, 0], ["Np", "1b", 0, 0, 0.5], ["Br", "6k", 0.321, 0, 0.2338]], "relaxed_in": "r²SCAN+U+rVV10 (U = 2.5 eV on Fe)", "starting_structure": "a calculated one from the Alexandria database"}, "values": {"mean_charges_e": {"Fe": 1.21, "Np": 2.09, "Br": -0.55}, "mean_basin_volumes_Å3": {"Fe": 11.5, "Np": 19.4, "Br": 36.8}}, "ground_state": {"method": "r²SCAN+U+rVV10", "program": "our DFT code", "energy_above_hull_meV_per_atom": 0, "magnetic_order": "antiferromagnetic"}, "notes_on_the_results": {"notes": ["The remaining notes are on the crystal's structure and ground state.", "The crystal's relaxation began in space group C2/m with 8 atoms in the primitive cell, and ended within 0.03 Å of the higher symmetry of space group P-31m."]}, "run_times": {"this_property": ["Our DFT code, r²SCAN+U+rVV10 single point with Bader charges (16 atoms, 96 k-points, spin-polarised): 6.8 min on 16 vCPUs (Intel Xeon)."]}}